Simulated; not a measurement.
{"material": "amorphous SiO₂/largely crystalline HfO₂ with an oxide layer of Ac", "family": "dipole layers between amorphous silica and largely crystalline hafnia", "design": {"dopant": "Ac", "codopant": null, "share": 50}, "added_cations_1e14_per_cm2": {"Ac": 7.26}, "method": "Learned potentials made this structure. NEP89 quenched the two films, and PET-MAD relaxed them, and then, with every mass set to 25 u, melted the middle of the stack at 5000 K, held it at 3200 K for 4.5 ps, cooled it to 1400 K in 9 ps and then to 100 K, and relaxed it. r²SCAN at 500 eV (PAW, Γ point, dipole correction) then relaxed it for up to 12 steps, towards 0.12 eV/Å. Atoms tagged 0 stayed where the potentials put them, and those tagged 2 moved as one body. The undoped stacks' and crystalline oxides' values were calculated beforehand in the DFT code, with the same PAW files. A threshold shift is the vacuum step of a blank, which is the same stack with a layer of HfO₂, less this stack's.", "check_against_measurements": "This method missed its check: for six elements, differences between mean shifts were 0.32 V off, where 0.25 was allowed and predicting no change gives 0.44. That supports a large change's direction, and not its size. The other quantities are unchecked. No measured shift was compared for Ac.", "limits": "There is no silicon channel, gate metal or fixed charge, and the layer was put at the interface by hand. The potentials have no explicit long-range electrostatics. PET-MAD's energies favour large dipoles more than r²SCAN's do, so it probably exaggerates differences between layers. The slab's free faces can set its gap. The melt's height is fixed by an assumed volume for each oxide, which the added thickness mostly repeats.", "note": "This is one small glass. Its step scatters from glass to glass by 0.6 to 1.2 V, depending on the layer, so only the mean of many is a prediction. A state's shares are as the DFT code divides it among the atoms, and another division would give other shares.", "zero_of_the_shifts": "The blank only adds HfO₂ to HfO₂, which should shift nothing, yet its vacuum step lies 0.26 ± 0.05 V from that of the stack with no layer, for an unknown cause. So the zero of these shifts is unsure by about that much, and those from the blank were mostly more negative than the measured ones.", "threshold_shift_of_all_cells_V": {"mean": -0.705, "standard_error": 0.076, "cells": 128, "mean_from_the_stack_with_no_layer": -0.44}, "r2SCAN": {"vacuum_step_hafnia_less_silica_eV": -0.619, "slab_gap_eV": 3.955, "highest_filled_state_shares": {"O": 0.93, "Si": 0.0, "Hf": 0.02, "Ac": 0.05}, "lowest_empty_state_shares": {"O": 0.43, "Si": 0.0, "Hf": 0.57, "Ac": 0.0}, "threshold_shift_V": -0.357, "largest_force_left_eV_per_angstrom": 0.06, "dopants": {"Ac": {"effective_coordination_number": 5.58, "oxygen_bond_angstrom": 2.541, "share_of_its_oxygens_on_Si": 0.33, "share_of_its_oxygens_on_Hf": 0.61}}, "Si_O_Si_bridges": 44, "oxygens_on_one_Si": 8, "O_O_bonds": 0}, "structure_from_the_learned_potentials": {"cell_angstrom": [10.5, 10.5, 30.0], "elements": "O O O O O O Si O Si Si Si O O O O O Si Si Si O O O O O O Si Si Si O O O Si O O O O Si O O O O Si O O O O Si Si O O Si Si O O Si O O O O O Si Si Si Si O O O Si O O O Si O O Hf O O Hf O Hf O O O Hf O Hf O O O O Hf O Hf Hf Hf Hf O O O O O O Hf O O O Hf O Hf O O O O Hf O O Hf Hf O O O Hf O O Hf O Hf O O O Hf Hf O O O Hf Hf O O O O Hf O O Ac O O Ac O O O O Ac O Ac O O O O Ac O Ac Ac Ac", "tags": "10111001101101000101001001100010000101111001000010001111001111100101010121112212222122111221211121121122211112112222121221122112211122122111222111111111111111111111", "positions_angstrom": [[8.012, 2.354, 10.234], [5.072, 6.774, 6.529], [4.87, 6.897, 10.008], [7.334, 6.151, 10.285], [9.445, 7.524, 10.749], [7.881, 7.636, 6.192], [1.552, 8.604, 6.534], [2.664, 1.398, 15.126], [4.288, 5.413, 9.785], [4.148, 9.952, 6.367], [7.402, 9.915, 11.037], [3.068, 5.221, 10.815], [2.979, 3.093, 6.436], [3.819, 2.728, 12.024], [3.766, 5.393, 8.259], [9.77, 1.144, 8.624], [4.413, 2.364, 6.668], [3.311, 0.057, 14.481], [8.202, 1.289, 9.027], [5.266, 4.276, 10.409], [1.189, 4.68, 8.018], [5.832, 3.13, 6.36], [0.37, 8.635, 12.59], [2.469, 7.542, 7.399], [9.342, 5.638, 5.471], [1.696, 8.127, 13.393], [3.222, 1.208, 11.84], [9.357, 4.074, 5.917], [6.7, 7.83, 8.383], [0.802, 9.751, 7.398], [1.219, 6.606, 9.859], [0.252, 5.694, 8.879], [4.373, 0.968, 5.819], [9.897, 6.681, 7.878], [2.63, 5.498, 5.936], [6.567, 8.558, 11.008], [3.447, 0.871, 8.821], [6.512, 3.123, 12.342], [0.432, 9.75, 9.99], [4.853, 4.785, 13.228], [8.767, 5.307, 12.345], [7.42, 2.819, 6.64], [1.883, 1.278, 8.638], [4.217, 9.89, 15.628], [0.444, 3.66, 5.829], [4.423, 2.023, 8.256], [1.805, 4.212, 6.561], [0.62, 0.262, 8.637], [6.73, 0.636, 11.849], [3.784, 10.035, 7.959], [9.432, 7.019, 6.338], [6.34, 7.835, 6.806], [3.935, 0.307, 13.002], [9.712, 5.018, 9.939], [6.388, 7.393, 9.895], [1.132, 5.459, 12.35], [8.34, 2.939, 5.231], [7.462, 1.465, 7.573], [2.591, 7.587, 12.103], [3.718, 0.638, 10.394], [5.039, 3.794, 11.975], [8.801, 6.038, 10.938], [1.962, 6.306, 11.287], [3.541, 6.37, 6.984], [8.438, 3.956, 7.315], [7.605, 10.368, 9.499], [2.795, 9.296, 5.662], [7.577, 2.025, 11.808], [5.598, 9.187, 6.242], [8.88, 9.836, 11.688], [0.24, 7.899, 5.795], [10.135, 8.938, 11.175], [7.714, 3.172, 22.75], [8.642, 9.958, 19.177], [0.252, 7.01, 19.781], [1.351, 5.462, 20.399], [7.713, 10.173, 22.751], [3.875, 1.418, 23.248], [6.203, 3.339, 16.326], [1.21, 6.668, 24.343], [7.757, 1.42, 24.708], [10.242, 6.67, 22.949], [10.241, 3.169, 22.951], [8.169, 3.197, 20.387], [2.504, 4.918, 24.719], [1.21, 3.168, 24.343], [9.468, 8.266, 21.15], [3.954, 1.4, 21.097], [6.97, 0.588, 17.09], [7.757, 4.92, 24.706], [6.464, 3.167, 24.337], [2.296, 0.47, 18.114], [9.127, 4.919, 23.235], [4.859, 3.273, 20.514], [5.762, 5.097, 17.333], [10.025, 10.144, 20.538], [0.064, 1.418, 24.764], [7.868, 3.656, 18.457], [1.111, 0.94, 20.349], [5.318, 1.417, 24.769], [6.443, 2.099, 20.154], [10.234, 3.063, 19.653], [1.21, 10.167, 24.344], [0.063, 4.919, 24.765], [2.464, 6.671, 22.762], [4.004, 5.042, 21.128], [7.618, 6.353, 20.495], [6.608, 4.584, 20.784], [7.987, 2.29, 17.014], [10.24, 10.168, 22.952], [8.907, 6.878, 18.996], [4.594, 3.804, 18.63], [4.988, 10.168, 22.956], [6.464, 6.667, 24.337], [2.505, 1.421, 24.72], [5.317, 8.417, 24.768], [2.89, 10.306, 20.17], [9.127, 1.418, 23.236], [8.943, 1.337, 21.156], [2.462, 3.172, 22.76], [7.715, 6.672, 22.75], [4.588, 6.871, 20.383], [1.794, 3.514, 17.172], [2.505, 8.42, 24.717], [3.877, 8.418, 23.246], [6.37, 7.873, 20.83], [2.597, 4.977, 18.385], [5.317, 4.918, 24.768], [7.756, 8.419, 24.705], [4.557, 10.234, 19.022], [1.033, 2.041, 18.359], [1.007, 3.657, 21.026], [0.063, 8.417, 24.765], [4.988, 3.168, 22.956], [1.757, 7.072, 14.617], [6.464, 10.167, 24.338], [9.128, 8.418, 23.235], [3.446, 6.828, 18.832], [3.755, 8.601, 21.078], [1.049, 6.398, 17.983], [4.989, 6.667, 22.954], [3.875, 4.918, 23.247], [2.462, 10.174, 22.761], [2.4, 3.226, 19.691], [2.582, 4.71, 14.568], [3.845, 5.346, 16.663], [9.99, 1.569, 17.18], [0.28, 3.308, 11.663], [10.223, 8.993, 16.477], [8.93, 2.089, 12.647], [0.792, 3.334, 13.968], [8.646, 2.824, 15.244], [8.176, 8.608, 17.248], [1.632, 1.32, 11.981], [0.06, 1.328, 14.719], [6.958, 6.132, 16.11], [2.042, 9.522, 14.218], [1.108, 8.864, 19.648], [6.125, 6.31, 18.953], [4.578, 1.285, 17.135], [9.202, 4.946, 21.12], [7.445, 4.628, 14.305], [1.918, 8.446, 16.911], [6.45, 10.251, 20.54]]}, "structure_after_r2SCAN": {"cell_angstrom": [10.5, 10.5, 30.0], "elements": "O O O O O O Si O Si Si Si O O O O O Si Si Si O O O O O O Si Si Si O O O Si O O O O Si O O O O Si O O O O Si Si O O Si Si O O Si O O O O O Si Si Si Si O O O Si O O O Si O O Hf O O Hf O Hf O O O Hf O Hf O O O O Hf O Hf Hf Hf Hf O O O O O O Hf O O O Hf O Hf O O O O Hf O O Hf Hf O O O Hf O O Hf O Hf O O O Hf Hf O O O Hf Hf O O O O Hf O O Ac O O Ac O O O O Ac O Ac O O O O Ac O Ac Ac Ac", "tags": "10111001101101000101001001100010000101111001000010001111001111100101010121112212222122111221211121121122211112112222121221122112211122122111222111111111111111111111", "positions_angstrom": [[7.969, 2.363, 10.203], [5.072, 6.774, 6.529], [4.845, 6.905, 9.993], [7.309, 6.135, 10.247], [9.408, 7.524, 10.658], [7.881, 7.636, 6.192], [1.552, 8.604, 6.534], [2.696, 1.515, 15.016], [4.262, 5.418, 9.794], [4.148, 9.952, 6.367], [7.376, 9.912, 11.008], [3.031, 5.236, 10.799], [2.979, 3.093, 6.436], [3.796, 2.735, 11.952], [3.766, 5.393, 8.259], [9.77, 1.144, 8.624], [4.413, 2.364, 6.668], [3.292, 0.138, 14.406], [8.202, 1.289, 9.027], [5.238, 4.268, 10.37], [1.189, 4.68, 8.018], [5.832, 3.13, 6.36], [0.328, 8.607, 12.534], [2.469, 7.542, 7.399], [9.342, 5.638, 5.471], [1.682, 8.198, 13.336], [3.229, 1.204, 11.805], [9.357, 4.074, 5.917], [6.7, 7.83, 8.383], [0.802, 9.751, 7.398], [1.21, 6.621, 9.834], [0.252, 5.694, 8.879], [4.373, 0.968, 5.819], [9.897, 6.681, 7.878], [2.63, 5.498, 5.936], [6.535, 8.557, 10.992], [3.447, 0.871, 8.821], [6.49, 3.124, 12.302], [0.416, 9.74, 9.961], [4.835, 4.822, 13.151], [8.772, 5.321, 12.287], [7.42, 2.819, 6.64], [1.883, 1.278, 8.638], [4.116, 9.946, 15.598], [0.444, 3.66, 5.829], [4.423, 2.023, 8.256], [1.805, 4.212, 6.561], [0.62, 0.262, 8.637], [6.704, 0.635, 11.809], [3.784, 10.035, 7.959], [9.432, 7.019, 6.338], [6.34, 7.835, 6.806], [3.995, 0.337, 12.956], [9.691, 5.005, 9.885], [6.366, 7.385, 9.892], [1.103, 5.527, 12.341], [8.34, 2.939, 5.231], [7.462, 1.465, 7.573], [2.587, 7.639, 12.056], [3.752, 0.616, 10.368], [5.016, 3.788, 11.94], [8.789, 6.03, 10.88], [1.947, 6.342, 11.28], [3.541, 6.37, 6.984], [8.438, 3.956, 7.315], [7.605, 10.359, 9.47], [2.795, 9.296, 5.662], [7.557, 2.024, 11.79], [5.598, 9.187, 6.242], [8.844, 9.797, 11.659], [0.24, 7.899, 5.795], [10.102, 8.922, 11.132], [7.615, 3.506, 22.603], [8.554, 10.25, 19.03], [0.162, 7.308, 19.639], [1.254, 5.783, 20.303], [7.614, 10.507, 22.604], [3.776, 1.752, 23.101], [6.092, 3.591, 16.219], [1.111, 7.001, 24.196], [7.658, 1.754, 24.561], [10.143, 7.003, 22.802], [10.142, 3.503, 22.804], [8.086, 3.53, 20.204], [2.406, 5.252, 24.572], [1.111, 3.501, 24.196], [9.362, 8.6, 21.016], [3.886, 1.718, 20.955], [6.905, 0.818, 16.927], [7.658, 5.254, 24.559], [6.366, 3.501, 24.19], [2.178, 0.804, 17.985], [9.028, 5.252, 23.088], [4.799, 3.588, 20.377], [5.717, 5.361, 17.234], [9.927, 10.461, 20.368], [-0.035, 1.752, 24.616], [7.786, 4.002, 18.285], [1.014, 1.289, 20.223], [5.219, 1.751, 24.622], [6.368, 2.425, 19.932], [10.145, 3.413, 19.513], [1.112, 10.501, 24.196], [-0.036, 5.253, 24.618], [2.365, 7.005, 22.614], [3.92, 5.364, 20.982], [7.519, 6.688, 20.331], [6.534, 4.89, 20.649], [7.89, 2.541, 16.883], [10.141, 10.502, 22.805], [8.814, 7.214, 18.849], [4.496, 4.096, 18.508], [4.889, 10.502, 22.809], [6.365, 7.001, 24.19], [2.406, 1.755, 24.573], [5.218, 8.751, 24.621], [2.775, 10.615, 20.017], [9.028, 1.752, 23.089], [8.847, 1.665, 21.006], [2.363, 3.506, 22.613], [7.616, 7.006, 22.603], [4.486, 7.207, 20.258], [1.738, 3.845, 17.023], [2.406, 8.754, 24.57], [3.778, 8.752, 23.099], [6.273, 8.196, 20.697], [2.542, 5.293, 18.26], [5.218, 5.252, 24.621], [7.658, 8.753, 24.558], [4.422, 10.488, 18.885], [0.948, 2.385, 18.222], [0.924, 3.967, 20.883], [-0.036, 8.751, 24.618], [4.889, 3.502, 22.809], [1.712, 7.197, 14.59], [6.365, 10.501, 24.191], [9.029, 8.752, 23.088], [3.315, 7.177, 18.738], [3.662, 8.938, 20.96], [0.941, 6.693, 17.873], [4.89, 7.001, 22.807], [3.776, 5.251, 23.1], [2.363, 10.508, 22.614], [2.3, 3.553, 19.554], [2.482, 4.779, 14.558], [3.791, 5.682, 16.597], [9.876, 1.879, 17.132], [0.29, 3.312, 11.672], [10.193, 9.456, 16.182], [8.919, 2.024, 12.596], [0.754, 3.333, 13.914], [8.506, 2.951, 15.102], [8.118, 8.918, 17.044], [1.644, 1.275, 11.908], [-0.04, 1.297, 14.711], [6.863, 6.403, 15.998], [2.015, 9.639, 14.068], [1.026, 9.177, 19.532], [6.005, 6.608, 18.845], [4.48, 1.528, 16.988], [9.101, 5.293, 20.976], [7.302, 4.814, 14.207], [1.923, 8.691, 16.788], [6.34, 10.578, 20.394]]}, "run_times": ["melt and quench of 2 cells with the learned potential PET-MAD, 64 runs (164 atoms): 2,915 to 5,634 s each on 4 vCPUs (AMD EPYC, Intel Xeon).", "r²SCAN relaxation, 128 runs (164 atoms): 361 to 2,056 s each on 16 vCPUs (AMD EPYC, Intel Xeon).", "HSE06 single point, 4 runs (164 atoms): 862 to 1,192 s each on 16 vCPUs (AMD EPYC)."]}